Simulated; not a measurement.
{"formula": "Sc2CoIr", "space_group": "P4/mmm", "property": "Mössbauer parameters", "of": {"nucleus": "193Ir"}, "method": {"name": "r²SCAN", "program": "dft", "known_error": "These runs use the DFT code's usual PAW data, as the ground state did."}, "notes": ["The hyperfine field rests on the calculated magnetic order, leaves out its orbital and dipolar parts, which can be as large, and isn't given as a value. It has hardly been tested at this nucleus, and may be several times off.", "Spin–orbit coupling is left out, which can move the gradients at and beside Ir. In our tests it moved some heavy elements' by next to nothing, and Bi's in Bi₂Se₃ by over half.", "The gradients are those of the magnetic state, whose order, uneven filling of the orbitals or slight distortion can give a site a gradient or an asymmetry that the structure's symmetry forbids.", "The remaining notes are on the crystal's structure and ground state.", "r²SCAN puts the magnetic metals Cr, Fe and Co too low in energy beside many of their compounds, so one that has been made can seem unstable, most of all where that element is among its competing phases.", "r²SCAN can give a metal moments that are too large, or that the real one lacks, and can choose the wrong order."], "values": {"sites": {"Ir": {"isomer_shift_mm_per_s": 1.35, "quadrupole_splitting_mm_per_s": -0.08, "Vzz_1e21_V_per_m2": -0.49, "asymmetry": 0, "Vzz_axis": "along c", "contact_hyperfine_field_T": null}}}, "structure": {"cell": {"a": 3.166, "c": 6.412}, "sites": [["Sc", "2g", 0, 0, 0.2443], ["Co", "1c", 0.5, 0.5, 0], ["Ir", "1d", 0.5, 0.5, 0.5]], "relaxed_in": "r²SCAN", "starting_structure": "a calculated one from the Open Quantum Materials Database"}, "ground_state": {"method": "r²SCAN", "program": "dft", "energy_above_hull_meV_per_atom": 36, "magnetic_order": "ferrimagnetic"}, "notes_on_the_results": {"notes": ["The parameters are for atoms at rest. Velocities are for the γ ray of 73 keV. The splitting has the sign of eQVzz, for the ground level's tabulated quadrupole moment Q of +751 mb (Stone, IAEA, INDC(NDS)-0833, 2021).", "At Ir, a coarser mesh of k-points changes the quadrupole splitting by 0.01 mm/s.", "At Ir the calculation gives a contact hyperfine field of +18.0 T, counted as positive along the crystal's net spin moment.", "By Löwdin's projections in the DFT code, Ir's d orbitals hold 8.12 electrons, and dxy + dx²−y² − (dxz + dyz)/2 − dz² is −0.03, with z along the axis of Vzz. These counts move charge from anions to cations, so they compare only between sites with like neighbours, and to about 0.03 electron. A positive imbalance makes Vzz more positive, but uneven p orbitals, which aren't counted, often outweigh it.", "The isomer shift is against Ir metal, from the density at the nucleus by a straight line that is fitted to the measured shifts of 7 sites. So few sites make the known error itself unsure, and five of them are complex ions, which we calculated in salts of our own choice.", "The remaining notes are on the crystal's structure and ground state.", "The crystal lies 36 meV per atom above another structure of this formula, one from the Materials Project in space group Fm-3m."]}, "run_times": {"this_property": ["r²SCAN single point with electric field gradients (4 atoms, 15,000 k-points, spin-polarised): 60 s on 16 vCPUs (Intel Xeon).", "r²SCAN single point with electric field gradients on a coarser k-mesh as a check (4 atoms, 5,832 k-points, spin-polarised): 3.0 min on 4 vCPUs (Intel Xeon).", "r²SCAN single point (4 atoms, 3,468 k-points, spin-polarised): 67 s on 4 vCPUs (AMD EPYC).", "Together these used 33 vCPU-minutes."]}}